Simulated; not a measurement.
{"formula": "InAl2As3", "space_group": "Cc", "property": "point defect", "of": {"defect": "Al on In's site"}, "method": {"name": "r²SCAN+rVV10 supercell at one k-point, searched from several starting structures in PBEsol, corrected for its size, and set against HSE06's band edges", "program": "VASP 6.6.1, with our DFT code for the band edges and the permittivity, and pydefect 0.10.1 for the correction", "known_error": "This sort of defect wasn't checked systematically, but donors' levels deeper than 0.1 eV were 0.4 eV from measured ones on average, and anion vacancies' 0.6 eV; formation energies were 0.5 eV off for Schottky and Frenkel pairs, nearly all in halides, and a like calculation of neutral oxygen vacancies was 0.8 eV off."}, "notes": ["Charges from +2 to −2 were calculated, in a supercell of 48 atoms whose images lie 10.8 Å apart. There, at one mean-value k-point, away from Γ, VASP relaxed 13 defect structures with PBEsol, and then, with r²SCAN+rVV10, the best at each charge that the defect held. A relaxation stops, often at its first step in the second functional, once it is predicted to gain under 4 meV more in the first or 8 meV in the second, and that gain is counted. One that runs out of steps may have up to 50 meV left. The size correction (after Kumagai and Oba) uses a static permittivity of 11.4 to 11.6 by axis.", "An electron that might trap itself beside it wasn't sought. Only the nearest neighbours are listed, so longer bonds may be left out.", "The remaining notes are on the crystal's structure and ground state.", "The gap in r²SCAN+rVV10 is typically 20 to 30% too narrow, by our tests."], "structure": {"cell": {"a": 7.094, "b": 12.304, "c": 7.09, "beta": 109.35}, "sites": [["In", "4a", 0, 0.0862, 0], ["Al", "4a", 0.0007, 0.2534, 0.5007], ["Al", "4a", 0.0006, 0.4172, 1], ["As", "4a", 0.1075, 0.4178, 0.3675], ["As", "4a", 0.1329, 0.2605, 0.8693], ["As", "4a", 0.1367, 0.0926, 0.3901]], "relaxed_in": "r²SCAN+rVV10", "starting_structure": "a calculated one from the Alexandria database"}, "values": {"host_band_gap_eV": 2.04, "stable_charges": [0], "transition_levels": [], "formation_energy_with_fermi_level_at_valence_band_top_eV": {"0": 0.07}, "formation_energy_with_fermi_level_in_mid_gap_eV": 0.07, "growth_for_these_energies": {"favours_the_defect": "most", "chemical_potentials_from_elements_at_0_K_eV": {"Al": -0.49, "In": 0.0}, "in_equilibrium_with": ["solid AlAs from the Materials Project"]}}, "ground_state": {"method": "r²SCAN+rVV10", "program": "our DFT code", "energy_above_hull_meV_per_atom": 3, "magnetic_order": "none"}, "notes_on_the_results": {"notes": ["Aligned by the mean electrostatic potential, HSE06's valence-band top lies 0.20 eV below r²SCAN+rVV10's, and its conduction-band bottom 0.10 eV above r²SCAN+rVV10's, whose gap is 1.74 eV with the supercell's settings. Unless it is said below, a deep level stays put while those edges move, so its depth changes by that edge's shift.", "The defect is neutral at every Fermi level, with no level in the gap.", "At a charge of 0, it has 4 As at 2.46 to 2.49 Å, where In had 4 As at 2.62 Å.", "These energies put the crystal 3 meV per atom above its competing phases of other formulas, which is within the functional's error, so it is taken as level with them, which narrows the chemical potentials' range or fixes them."]}, "run_times": {"this_property": ["Our DFT code, r²SCAN single point, 2 runs (12 atoms): 22 s (36 k-points) and 24 s (135 k-points) on 4 vCPUs.", "Our DFT code, r²SCAN single point with band energies, 3 runs (12 atoms): from 26 s (4×4×4 k-mesh, bands at 4 k-points) to 30 s (36 k-points, bands at 64 k-points) on 4 vCPUs (Intel Xeon), summing to 83 s.", "Our DFT code, HSE06 single point with band energies (12 atoms, 36 k-points, bands at 2 k-points): 85 s on 16 vCPUs (AMD EPYC).", "Our DFT code, r²SCAN DFPT Γ-point phonons, permittivity and Born charges with their ground state (12 atoms, 60 k-points, 6×6×6 k-mesh for the density and further k-points of its own for the field's response): 10 min on 4 vCPUs (Intel Xeon 6975P-C).", "pydefect, finite-size charge corrections, 12 runs: 2 s each on 4 vCPUs, summing to 24 s.", "Its runs, timed or not, include those on the perfect crystal, and any on an element, but not those behind its hull of competing phases."]}}